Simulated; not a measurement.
{"formula": "Tl2Bi8S13", "space_group": "C2/m", "property": "electric field gradients and quadrupole couplings", "method": {"name": "r²SCAN+rVV10", "program": "dft", "known_error": "In our tests on 74 crystals, 83 quadrupole couplings of various elements lay typically 10% from the measured ones, and within 25% four times in five, though small ones can be far off."}, "notes": ["The gradients are for atoms at rest. Vzz is the tensor's principal value of largest size. A coupling is the size of eQVzz/h, for the isotope's tabulated quadrupole moment Q (Stone, IAEA, INDC(NDS)-0833, 2021, and for Bi arXiv:2503.19488). A site's number counts its element's sites in the structure's order. The gradients are calculated with harder PAW data than usual, which can change the gradients at elements other than Bi by about a tenth.", "Spin–orbit coupling is left out, which can move the gradients at and beside Tl and Bi. In our tests it moved some heavy elements' by next to nothing, and Bi's in Bi₂Se₃ by over half.", "The remaining notes are on the crystal's structure and ground state.", "The ground state's two gaps alone don't show whether spin–orbit coupling has inverted the bands.", "Without spin–orbit coupling, the gap in r²SCAN+rVV10 of a compound of Pb, Bi or Po can be far wider than the real one, as it is in PbTe and Bi₂Te₃.", "With spin–orbit coupling a gap in r²SCAN+rVV10 is usually too narrow, unless the bands are inverted, so it needn't be nearer the real one than the gap without."], "caution": "Some of these results are doubtful; see the notes after them.", "values": {"sites": {"Tl": {"Vzz_1e21_V_per_m2": -6.48, "asymmetry": 0.72}, "Bi1": {"Vzz_1e21_V_per_m2": -14.1, "asymmetry": 0.11, "Vzz_axis": "towards a neighbouring S", "isotope": "209Bi", "quadrupole_coupling_size_MHz": 144, "highest_NQR_line_MHz": 24.0}, "Bi2": {"Vzz_1e21_V_per_m2": -6.16, "asymmetry": 0.91, "Vzz_axis": "at 33° to its shortest bond (to S)", "isotope": "209Bi", "quadrupole_coupling_size_MHz": 62.9, "highest_NQR_line_MHz": 9.74}, "Bi3": {"Vzz_1e21_V_per_m2": -32.8, "asymmetry": 0.07, "Vzz_axis": "along c (towards a neighbouring S)", "isotope": "209Bi", "quadrupole_coupling_size_MHz": 335, "highest_NQR_line_MHz": 55.8}, "Bi4": {"Vzz_1e21_V_per_m2": 5.27, "asymmetry": 0.27, "Vzz_axis": "towards a neighbouring S", "isotope": "209Bi", "quadrupole_coupling_size_MHz": 53.7, "highest_NQR_line_MHz": 8.9}, "S1": {"Vzz_1e21_V_per_m2": -2.98, "asymmetry": 0.98, "isotope": "33S", "quadrupole_coupling_size_MHz": 5.01, "highest_NQR_line_MHz": 2.88}, "S2": {"Vzz_1e21_V_per_m2": -3.36, "asymmetry": 0.85, "isotope": "33S", "quadrupole_coupling_size_MHz": 5.64, "highest_NQR_line_MHz": 3.14}, "S3": {"Vzz_1e21_V_per_m2": 5.79, "asymmetry": 0.37, "isotope": "33S", "quadrupole_coupling_size_MHz": 9.72, "highest_NQR_line_MHz": 4.97}, "S4": {"Vzz_1e21_V_per_m2": 1.34, "asymmetry": 0.91, "isotope": "33S", "quadrupole_coupling_size_MHz": 2.25, "highest_NQR_line_MHz": 1.27}, "S5": {"Vzz_1e21_V_per_m2": 5.48, "asymmetry": 0.14, "isotope": "33S", "quadrupole_coupling_size_MHz": 9.19, "highest_NQR_line_MHz": 4.61}, "S6": {"Vzz_1e21_V_per_m2": -3.73, "asymmetry": 0.67, "isotope": "33S", "quadrupole_coupling_size_MHz": 6.26, "highest_NQR_line_MHz": 3.36}, "S7": {"Vzz_1e21_V_per_m2": -2.75, "asymmetry": 0.18, "isotope": "33S", "quadrupole_coupling_size_MHz": 4.62, "highest_NQR_line_MHz": 2.32}}}, "structure": {"cell": {"a": 26.193, "b": 4.009, "c": 11.714, "beta": 92.02}, "sites": [["Tl", "4i", 0.4094, 0, 0.4535], ["Bi", "4i", 0.0766, 0, 0.2035], ["Bi", "4i", 0.1883, 0, 0.9522], ["Bi", "4i", 0.2792, 0, 0.6368], ["Bi", "4i", 0.4424, 0, 0.1254], ["S", "2a", 0, 0, 0], ["S", "4i", 0.1098, 0, 0.7709], ["S", "4i", 0.143, 0, 0.3783], ["S", "4i", 0.2541, 0, 0.1409], ["S", "4i", 0.2914, 0, 0.4172], ["S", "4i", 0.3698, 0, 0.9325], ["S", "4i", 0.4798, 0, 0.7033]], "relaxed_in": "r²SCAN+rVV10", "starting_structure": "a guess, made by putting other elements into another crystal's structure, and relaxing or resizing it with learned potentials"}, "ground_state": {"method": "r²SCAN+rVV10", "program": "dft", "energy_above_hull_meV_per_atom": 3, "magnetic_order": "none"}, "notes_on_the_results": {"notes": ["By Löwdin's projections, Bi1's p orbital along the axis of Vzz holds 0.75 electrons, and the two across it 0.72 each on average; Bi2's p orbital along the axis of Vzz holds 0.74 electrons, and the two across it 0.71 each on average; Bi3's p orbital along the axis of Vzz holds 0.79 electrons, and the two across it 0.70 each on average. These counts move charge from anions to cations, so they compare only between sites with like neighbours, and to about 0.03 electron. In our tests an imbalance of under 0.2 electron followed the gradient poorly.", "Where the asymmetry is near 1, Vzz's sign and axis say little."]}, "run_times": {"this_property": ["r²SCAN+rVV10 single point with electric field gradients (23 atoms, 80 k-points, 800 eV cutoff): 59 s on 16 vCPUs (Intel Xeon).", "r²SCAN+rVV10 single point (23 atoms, 80 k-points): 48 s on 16 vCPUs (Intel Xeon).", "Together these used 29 vCPU-minutes."]}}